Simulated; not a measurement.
{"formula": "KGdMgS3", "space_group": "P2_1/m", "property": "refractive index and optical absorption", "method": {"name": "r²SCAN+rVV10 by independent particles, moved to HSE06's gap, without excitons, local fields, phonons or spin–orbit coupling", "program": "dft", "known_error": "We have no test on magnets, and in our tests on 54 other crystals with direct gaps over 1.2 eV, it missed the refractive index measured below the gap by 3% on average."}, "notes": ["In a magnet one shift for all transitions is crude, and those within an ion's own shell, which colour many such crystals, are missing. r²SCAN+rVV10 misplaces the f levels of Gd, so the transitions from or to them are unreliable.", "The onsets share the error of HSE06's gap. In our tests on 150 semiconductors to which it gave 1 to 4 eV, HSE06 missed the measured gap by 0.3 eV on average, and was up to about 1 eV too narrow in ionic ones.", "The remaining notes are on the crystal's structure and ground state.", "The gap in r²SCAN+rVV10 is typically 20 to 30% too narrow, by our tests.", "r²SCAN+rVV10 can choose the wrong magnetic order, or give one to a crystal that really has none."], "structure": {"cell": {"a": 8.606, "b": 4.109, "c": 9.479, "beta": 104.86}, "sites": [["K", "2e", 0.1997, 0.25, 0.2214], ["Gd", "2e", 0.6666, 0.25, 0.1375], ["Mg", "2e", 0.0864, 0.25, 0.6081], ["S", "2e", 0.1148, 0.25, 0.8638], ["S", "2e", 0.5423, 0.25, 0.8447], ["S", "2e", 0.8023, 0.25, 0.4628]], "relaxed_in": "r²SCAN+rVV10", "starting_structure": "a calculated one from the Open Quantum Materials Database"}, "values": {"refractive_index_at_long_wavelengths": 2.05, "electronic_permittivity": 4.2, "refractive_index_at_589_nm": 2.13, "refractive_index_at_589_nm_by_polarisation": {"at 34° from c": 2.05, "at 49° from a": 2.16, "along b": 2.18}, "birefringence_at_long_wavelengths": 0.11, "birefringence_at_589_nm": 0.132, "abbe_number": 17, "onset_of_direct_absorption_at_1_per_μm_eV": 3.97, "onset_above_band_gap_eV": 0.25, "onset_of_direct_absorption_at_10_per_μm_eV": 4.12, "direct_absorption_at_589_nm_per_μm": 0, "efficiency_of_an_ideal_solar_cell_0.5_μm_thick_by_direct_absorption_percent": 0.1}, "ground_state": {"method": "r²SCAN+rVV10", "program": "dft", "energy_above_hull_meV_per_atom": 110, "magnetic_order": "antiferromagnetic"}, "notes_on_the_results": {"notes": ["Every transition is moved up by 0.61 eV, which makes the least direct gap 3.74 eV, as in HSE06. That is also its band gap, to within 0.02 eV.", "The transition across r²SCAN+rVV10's least direct gap is forbidden or nearly so: its Kane energy 2|p|²/m is under 0.01 eV. The first transition at that point whose mean Kane energy is 1 eV or more lies 0.36 eV higher.", "Some polarisation reaches 1 per μm at 3.92 eV, and at 4.03 eV all of them do, a spread of 0.11 eV. The first polarisation lies at 42° from a and the last at 17° from c, 80° apart.", "Up to 11 eV, the mean ε₂, smoothed by 0.1 eV, has peaks of 4.6 at 5.0 eV and 7.3 at 7.4 eV."]}, "run_times": {"this_property": ["HSE06 single point with band energies (24 atoms, 12 k-points, bands at 8 k-points, spin-polarised): 80 s on 32 vCPUs (Intel Xeon).", "r²SCAN+rVV10 single point with independent-particle optics (24 atoms, 60 k-points, 30-point k-mesh for the optics, 274 bands, k·p interpolation between the k-points, spin-polarised): 73 s on 16 vCPUs (AMD EPYC).", "r²SCAN+rVV10 single point with independent-particle optics (24 atoms, 60 k-points, 1 k-point for the optics, 98 empty bands, spin-polarised): 39 s on 16 vCPUs (AMD EPYC).", "Together these used 73 vCPU-minutes."]}}